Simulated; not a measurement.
{"molecule": "MoO2Cl(NH2)", "what": "How amidochlorodioxomolybdenum ionises, takes up an electron and breaks into ions, in the gas", "formula": "H2ClMoNO2", "ligands": {"NH2": "amido"}, "about": "Each species is calculated as one molecule in vacuum, in its lowest form found. Molecules are chosen to fill series, and some have never been made.", "series": ["The ions of MoO2ClX, in the gas", "The ions of MoOₙCl(NH2), in the gas", "Ions by the loss of O from MoO2ClX, in the gas", "Ions by the loss of Cl from MoO2ClX, in the gas", "Ions by the loss of Cl from MoOₙCl(NH2), in the gas", "Ions by the loss of X from MoO2ClX, in the gas", "Ions by the loss of NH2 from MoOₙCl(NH2), in the gas"], "method": {"program": "PySCF 2.15.1, with density fitting. Our own code converges most of its orbitals, by direct minimisation, moves the atoms, and does some of its sums in a faster order.", "structures": "Relaxed in ωB97X-D3(BJ) and def2-TZVP (def2-SVP on C and H past 12 atoms), with core potentials beyond Kr, and with diffuse s and p functions for an anion. Differences of its forces gave the harmonic vibrations. Hirshfeld's charges and spins rest on spherical, spin-restricted Hartree–Fock atoms in their ground configurations, with fractional fillings.", "search": "A neutral's shapes, conformers and spins were searched with the learned potential OrbMol-v2, and then with DFT. Each ion was relaxed in its likely spins, first in def2-SVP, from the neutral's structure, from forms that the potential proposed and, with up to 8 atoms, from stretched and bent ones. It's the lowest form that any start reached, even if its bonds changed. Other isomers weren't searched for, and may lie lower.", "energies": "Differences of single points on those structures, with all electrons and scalar relativity (X2C), in x2c-TZVPPall with diffuse s, p and d functions (on H, x2c-TZVPall with a diffuse s). Each electronic state is the lowest found in ωB97X-D3(BJ), and the other methods start from it. Open shells are unrestricted, and so is a singlet where that was found to lower it. The main method is ωB97M-V, whose VV10 term is added after convergence, and B2GP-PLYP is a double hybrid. Each species has the spin that is lowest in ωB97M-V, unless all three other functionals put another lower. PBE0, and r²SCAN more so, tend to spread a hole or an extra electron too widely, which makes such ions too stable. An anion counts only if it holds its electron, in ωB97M-V and at its own structure, since the energy of one that doesn't depends on the basis.", "CCSD(T)": "On BHandHLYP's determinant of the same state, in x2c-QZVPPall with diffuse s to f functions (on H, x2c-TZVPPall with diffuse s and p). The empty orbitals are cut to the natural ones with fillings over about 10⁻⁴, and MP2 adds the rest. The valence is correlated, with the outer core of groups 1 to 12 and the filled d shell of groups 13 and 14. It isn't extrapolated to a complete basis.", "shared_terms": "Every method's value includes the same spin–orbit shift, from two-component X2C with Boettger's screening, in a split-valence basis, with 30% exact and 70% non-collinear Slater exchange, whose spin part is scaled where a transition metal's spin would otherwise change. In tests that scaling itself lowered a state by up to 0.14 eV (2% of an ionisation energy), and which states had it isn't recorded. The shift can also miss much of a degenerate level's lowering, which matters most in small radicals of heavy metals. Adiabatic values and thresholds are for 0 K, with the same unscaled zero-point energies. Vertical ones have none. An affinity is positive where the anion lies below the neutral.", "neutrals_whose_search_was_refined_in_PBE0-D3(BJ)_in_dft": ["MoO2Cl(NH2)", "MoO2(NH2)", "MoO2Cl", "NH2"]}, "checks_against_measurements": ["On 24 measured vertical ionisation energies of transition metals' compounds (d⁰ and d¹⁰ halides and oxides, metallocenes and two carbonyls), ωB97M-V is off by a mean of 0.22 eV (2.3%), which passes the limit of 5% that was set beforehand, as do its trends. It had no case like this one, so this counts as unchecked.", "On 23 measured adiabatic ionisation energies of transition metals' compounds (small oxides, carbonyls, Cp compounds and three monofluorides), ωB97M-V is off by a mean of 0.22 eV (2.9%), which passes the limit of 5% that was set beforehand, as do its trends. It had no case like this one, so this counts as unchecked.", "On 36 measured adiabatic electron affinities of transition metals' compounds (mostly oxides and carbonyls, with only two halides), ωB97M-V is off by a mean of 0.20 eV (9.8%), which passes the limit of 12% that was set beforehand, as do its trends. It had no case like this one, so this counts as unchecked.", "On 14 measured vertical detachment energies (two thirds of them of metal halides' closed-shell anions), ωB97M-V is off by a mean of 0.13 eV (2.7%), but that is too few to judge. It gave no value for 1 more. Its mean signed error is -2.0%, and its largest is 0.22 eV. Its differences between related molecules are 17% off, and 5 of the 5 that are clearly not zero have the right sign. The other methods' mean errors are PBE0-D3(BJ) 11.1% on 14, r²SCAN-D4 15.0% on 14, B2GP-PLYP-D3(BJ) 5.4% on 14, CCSD(T) 1.2% on 14.", "On 16 measured thresholds of dissociative ionisation (of halomethanes, three hydrides and three carbonyls), ωB97M-V is off by a mean of 0.25 eV (2.1%), which passes the limit of 3% that was set beforehand, as do its trends. It had no case like this one, so this counts as unchecked.", "Vertical affinities and the other thresholds have no check of their own."], "check_of_the_search": "120 of these molecules, of up to 25 atoms, were drawn at random and calculated again from other starts, with twice the search. Of 63 main-group ones, 59 kept their ionisation energies and adiabatic affinity within 0.05 eV (about 0.5% of an ionisation energy), and in 1 a value changed by over 0.2 eV or only one search found the ion. Of 57 with a transition metal, 54 kept their ionisation energies and adiabatic affinity within 0.05 eV (about 0.5% of an ionisation energy), and in none a value changed by over 0.2 eV or only one search found the ion.", "check_in_a_second_code": "Psi4 1.11 repeated ωB97M-V's single points for 56 small molecules drawn at random, from its own first guess and with no search for the electronic state. Of 99 adiabatic ionisation energies and affinities, 88 agree within 0.02 eV (about 0.2% of an ionisation energy, or 1% of an affinity), and 9 differ by over 0.1 eV. In 8 of those Psi4's total energies are the higher, as they would be if it stopped in a higher state. The median difference is 0.3 meV. ", "doubts": ["Some of these results are doubtful; see the notes after them."], "ionisation": {"vertical_ionisation_energy": {"eV": {"ωB97M-V": 10.95, "PBE0-D3(BJ)": 10.73, "r²SCAN-D4": 10.56, "B2GP-PLYP-D3(BJ)": 10.81, "CCSD(T)": 10.85}, "agreement": "They agree on its sign, and span 0.39 eV (4% of ωB97M-V's).", "of_which_eV": {"spin–orbit": 0.0}}, "adiabatic_ionisation_energy": {"eV": {"ωB97M-V": 10.36, "PBE0-D3(BJ)": 10.27, "r²SCAN-D4": 10.18, "B2GP-PLYP-D3(BJ)": 10.22, "CCSD(T)": 10.31}, "agreement": "They agree on its sign, and span 0.18 eV (2% of ωB97M-V's).", "of_which_eV": {"zero-point": -0.05, "spin–orbit": 0.0}}, "the_ion's_relaxation_from_the_neutral's_structure_in_ωB97M-V_eV": -0.55, "the_orbital_that_is_emptied_in_ωB97M-V": {"percent_on": {"N 2p": 70, "O 2p": 13, "Cl 3p": 13}, "rms_radius_Å": 1.8, "without_that_electron_it_is_a": "doublet"}}, "attachment": {"vertical_electron_affinity": {"eV": {"ωB97M-V": 0.95, "PBE0-D3(BJ)": 0.8, "r²SCAN-D4": 0.58, "B2GP-PLYP-D3(BJ)": 0.48, "CCSD(T)": 0.67}, "agreement": "They agree on its sign, and span 0.47 eV (49% of ωB97M-V's).", "of_which_eV": {"spin–orbit": 0.01}}, "adiabatic_electron_affinity": {"eV": {"ωB97M-V": 1.98, "PBE0-D3(BJ)": 1.81, "r²SCAN-D4": 1.65, "B2GP-PLYP-D3(BJ)": 1.61, "CCSD(T)": 1.81}, "agreement": "They agree on its sign, and span 0.37 eV (19% of ωB97M-V's).", "of_which_eV": {"zero-point": 0.07, "spin–orbit": 0.0}}, "anion's_vertical_detachment_energy": {"eV": {"ωB97M-V": 2.91, "PBE0-D3(BJ)": 2.74, "r²SCAN-D4": 2.46, "B2GP-PLYP-D3(BJ)": 2.38, "CCSD(T)": 2.62}, "agreement": "They agree on its sign, and span 0.53 eV (18% of ωB97M-V's).", "of_which_eV": {"spin–orbit": 0.0}}, "the_ion's_relaxation_from_the_neutral's_structure_in_ωB97M-V_eV": -0.97, "the_extra_electron's_orbital_in_the_relaxed_anion_in_ωB97M-V": {"percent_on": {"Mo 4d": 63, "O 2p": 18, "Cl 3p": 8, "beyond the free atoms' filled and partly filled shells": 5}, "rms_radius_Å": 1.6, "without_that_electron_it_is_a": "singlet"}}, "breaking": {"a_threshold_is": "The least energy that an electron has to bring, for two parts at rest in their lowest forms. An ion can appear later than that, since no barrier or rate of breaking is calculated, and attachment happens only at the molecule's resonances, which aren't calculated either. A negative threshold means that the step gives out energy. To break a bond into neutrals or an ion pair, an electron usually has to excite the molecule first, which can take several eV more than the energy given. Only the breaks that are listed were calculated, and another, such as one within a ligand or the loss of H2 or HX, may need less.", "breaks": [{"parts": [{"species": "MoOCl(NH2)", "name": "amidochlorooxomolybdenum", "spins": {"MoOCl(NH2)": "triplet", "MoOCl(NH2)⁺": "doublet", "MoOCl(NH2)⁻": "doublet"}, "in_ωB97M-V_eV": {"adiabatic ionisation energy": 8.16, "adiabatic electron affinity": 1.57}}, {"species": "O", "name": "oxygen atom", "spins": {"O": "triplet", "O⁺": "quartet", "O⁻": "doublet"}, "in_ωB97M-V_eV": {"adiabatic ionisation energy": 13.79, "adiabatic electron affinity": 1.47}}], "thresholds": [{"bond dissociation energy at 0 K": "MoO2Cl(NH2) → MoOCl(NH2) + O", "eV": {"ωB97M-V": 6.17, "PBE0-D3(BJ)": 6.26, "r²SCAN-D4": 6.77, "B2GP-PLYP-D3(BJ)": 6.77, "CCSD(T)": 6.57}, "agreement": "They agree on its sign, and span 0.60 eV (10% of ωB97M-V's).", "of_which_eV": {"zero-point": -0.14, "spin–orbit": 0.0}}, {"dissociative ionisation": "e⁻ + MoO2Cl(NH2) → MoOCl(NH2)⁺ + O + 2 e⁻", "eV": {"ωB97M-V": 14.34, "PBE0-D3(BJ)": 14.32, "r²SCAN-D4": 14.63, "B2GP-PLYP-D3(BJ)": 14.66, "CCSD(T)": 14.54}, "agreement": "They agree on its sign, and span 0.34 eV (2% of ωB97M-V's).", "of_which_eV": {"zero-point": -0.09, "spin–orbit": 0.0}, "dissociation_energy_of_MoO2Cl(NH2)⁺_into_these_in_ωB97M-V_eV": 3.98}, {"dissociative ionisation": "e⁻ + MoO2Cl(NH2) → MoOCl(NH2) + O⁺ + 2 e⁻", "eV": {"ωB97M-V": 19.96, "PBE0-D3(BJ)": 20.09, "r²SCAN-D4": 20.45, "B2GP-PLYP-D3(BJ)": 20.42, "CCSD(T)": 20.07}, "agreement": "They agree on its sign, and span 0.49 eV (2% of ωB97M-V's).", "of_which_eV": {"zero-point": -0.14, "spin–orbit": 0.0}, "dissociation_energy_of_MoO2Cl(NH2)⁺_into_these_in_ωB97M-V_eV": 9.6}, {"dissociative attachment": "e⁻ + MoO2Cl(NH2) → MoOCl(NH2)⁻ + O", "eV": {"ωB97M-V": 4.6, "PBE0-D3(BJ)": 4.89, "r²SCAN-D4": 5.42, "B2GP-PLYP-D3(BJ)": 5.26, "CCSD(T)": 4.96}, "agreement": "They agree on its sign, and span 0.82 eV (18% of ωB97M-V's).", "of_which_eV": {"zero-point": -0.17, "spin–orbit": -0.01}, "dissociation_energy_of_MoO2Cl(NH2)⁻_into_these_in_ωB97M-V_eV": 6.59}, {"dissociative attachment": "e⁻ + MoO2Cl(NH2) → MoOCl(NH2) + O⁻", "eV": {"ωB97M-V": 4.7, "PBE0-D3(BJ)": 4.89, "r²SCAN-D4": 5.28, "B2GP-PLYP-D3(BJ)": 5.39, "CCSD(T)": 5.17}, "agreement": "They agree on its sign, and span 0.69 eV (15% of ωB97M-V's).", "of_which_eV": {"zero-point": -0.14, "spin–orbit": 0.0}, "dissociation_energy_of_MoO2Cl(NH2)⁻_into_these_in_ωB97M-V_eV": 6.69}, {"ion pair": "e⁻ + MoO2Cl(NH2) → MoOCl(NH2)⁺ + O⁻ + e⁻", "eV": {"ωB97M-V": 12.87, "PBE0-D3(BJ)": 12.95, "r²SCAN-D4": 13.14, "B2GP-PLYP-D3(BJ)": 13.29, "CCSD(T)": 13.15}, "agreement": "They agree on its sign, and span 0.42 eV (3% of ωB97M-V's).", "of_which_eV": {"zero-point": -0.09, "spin–orbit": 0.0}}]}, {"parts": [{"species": "MoO2(NH2)", "name": "amidodioxomolybdenum", "spins": {"MoO2(NH2)": "doublet", "MoO2(NH2)⁺": "singlet", "MoO2(NH2)⁻": "singlet"}, "in_ωB97M-V_eV": {"adiabatic ionisation energy": 8.61, "adiabatic electron affinity": 1.71}}, {"species": "Cl", "name": "chlorine atom", "spins": {"Cl": "doublet", "Cl⁺": "triplet", "Cl⁻": "singlet"}, "in_ωB97M-V_eV": {"adiabatic ionisation energy": 12.99, "adiabatic electron affinity": 3.59}}], "thresholds": [{"bond dissociation energy at 0 K": "MoO2Cl(NH2) → MoO2(NH2) + Cl", "eV": {"ωB97M-V": 4.2, "PBE0-D3(BJ)": 4.28, "r²SCAN-D4": 4.43, "B2GP-PLYP-D3(BJ)": 4.42, "CCSD(T)": 4.27}, "agreement": "They agree on its sign, and span 0.23 eV (5% of ωB97M-V's).", "of_which_eV": {"zero-point": -0.06, "spin–orbit": -0.04}}, {"dissociative ionisation": "e⁻ + MoO2Cl(NH2) → MoO2(NH2)⁺ + Cl + 2 e⁻", "eV": {"ωB97M-V": 12.81, "PBE0-D3(BJ)": 12.81, "r²SCAN-D4": 12.86, "B2GP-PLYP-D3(BJ)": 12.68, "CCSD(T)": 12.73}, "agreement": "They agree on its sign, and span 0.18 eV (1% of ωB97M-V's).", "of_which_eV": {"zero-point": -0.03, "spin–orbit": -0.04}, "dissociation_energy_of_MoO2Cl(NH2)⁺_into_these_in_ωB97M-V_eV": 2.45}, {"dissociative ionisation": "e⁻ + MoO2Cl(NH2) → MoO2(NH2) + Cl⁺ + 2 e⁻", "eV": {"ωB97M-V": 17.18, "PBE0-D3(BJ)": 17.26, "r²SCAN-D4": 17.46, "B2GP-PLYP-D3(BJ)": 17.31, "CCSD(T)": 17.17}, "agreement": "They agree on its sign, and span 0.29 eV (2% of ωB97M-V's).", "of_which_eV": {"zero-point": -0.06, "spin–orbit": -0.01}, "dissociation_energy_of_MoO2Cl(NH2)⁺_into_these_in_ωB97M-V_eV": 6.82}, {"dissociative attachment": "e⁻ + MoO2Cl(NH2) → MoO2(NH2)⁻ + Cl", "eV": {"ωB97M-V": 2.49, "PBE0-D3(BJ)": 2.8, "r²SCAN-D4": 3.04, "B2GP-PLYP-D3(BJ)": 2.89, "CCSD(T)": 2.58}, "agreement": "They agree on its sign, and span 0.55 eV (22% of ωB97M-V's).", "of_which_eV": {"zero-point": -0.1, "spin–orbit": -0.04}, "dissociation_energy_of_MoO2Cl(NH2)⁻_into_these_in_ωB97M-V_eV": 4.47}, {"dissociative attachment": "e⁻ + MoO2Cl(NH2) → MoO2(NH2) + Cl⁻", "eV": {"ωB97M-V": 0.61, "PBE0-D3(BJ)": 0.76, "r²SCAN-D4": 0.86, "B2GP-PLYP-D3(BJ)": 0.92, "CCSD(T)": 0.74}, "agreement": "They agree on its sign, and span 0.31 eV (51% of ωB97M-V's).", "of_which_eV": {"zero-point": -0.06, "spin–orbit": 0.0}, "dissociation_energy_of_MoO2Cl(NH2)⁻_into_these_in_ωB97M-V_eV": 2.59}, {"ion pair": "e⁻ + MoO2Cl(NH2) → MoO2(NH2)⁺ + Cl⁻ + e⁻", "eV": {"ωB97M-V": 9.22, "PBE0-D3(BJ)": 9.29, "r²SCAN-D4": 9.29, "B2GP-PLYP-D3(BJ)": 9.17, "CCSD(T)": 9.2}, "agreement": "They agree on its sign, and span 0.12 eV (1% of ωB97M-V's).", "of_which_eV": {"zero-point": -0.03, "spin–orbit": 0.0}}]}, {"parts": [{"species": "MoO2Cl", "name": "chlorodioxomolybdenum", "spins": {"MoO2Cl": "doublet", "MoO2Cl⁺": "singlet", "MoO2Cl⁻": "triplet"}, "in_ωB97M-V_eV": {"adiabatic ionisation energy": 9.43, "adiabatic electron affinity": 2.57}}, {"species": "NH2", "name": "amino radical", "spins": {"NH2": "doublet", "NH2⁺": "triplet", "NH2⁻": "singlet"}, "in_ωB97M-V_eV": {"adiabatic ionisation energy": 11.11, "adiabatic electron affinity": 0.67}}], "thresholds": [{"bond dissociation energy at 0 K": "MoO2Cl(NH2) → MoO2Cl + NH2", "eV": {"ωB97M-V": 3.85, "PBE0-D3(BJ)": 3.89, "r²SCAN-D4": 3.92, "B2GP-PLYP-D3(BJ)": 4.03, "CCSD(T)": 3.92}, "agreement": "They agree on its sign, and span 0.18 eV (5% of ωB97M-V's).", "of_which_eV": {"zero-point": -0.21, "spin–orbit": 0.0}}, {"dissociative ionisation": "e⁻ + MoO2Cl(NH2) → MoO2Cl⁺ + NH2 + 2 e⁻", "eV": {"ωB97M-V": 13.29, "PBE0-D3(BJ)": 13.24, "r²SCAN-D4": 13.15, "B2GP-PLYP-D3(BJ)": 13.09, "CCSD(T)": 13.21}, "agreement": "They agree on its sign, and span 0.20 eV (2% of ωB97M-V's).", "of_which_eV": {"zero-point": -0.18, "spin–orbit": 0.0}, "dissociation_energy_of_MoO2Cl(NH2)⁺_into_these_in_ωB97M-V_eV": 2.93}, {"dissociative ionisation": "e⁻ + MoO2Cl(NH2) → MoO2Cl + NH2⁺ + 2 e⁻", "eV": {"ωB97M-V": 14.96, "PBE0-D3(BJ)": 14.98, "r²SCAN-D4": 15.0, "B2GP-PLYP-D3(BJ)": 15.11, "CCSD(T)": 15.05}, "agreement": "They agree on its sign, and span 0.15 eV (1% of ωB97M-V's).", "of_which_eV": {"zero-point": -0.27, "spin–orbit": 0.0}, "dissociation_energy_of_MoO2Cl(NH2)⁺_into_these_in_ωB97M-V_eV": 4.6}, {"dissociative attachment": "e⁻ + MoO2Cl(NH2) → MoO2Cl⁻ + NH2", "eV": {"ωB97M-V": 1.28, "PBE0-D3(BJ)": 1.41, "r²SCAN-D4": 1.6, "B2GP-PLYP-D3(BJ)": 1.75, "CCSD(T)": 1.52}, "agreement": "They agree on its sign, and span 0.47 eV (37% of ωB97M-V's).", "of_which_eV": {"zero-point": -0.23, "spin–orbit": 0.0}, "dissociation_energy_of_MoO2Cl(NH2)⁻_into_these_in_ωB97M-V_eV": 3.27}, {"dissociative attachment": "e⁻ + MoO2Cl(NH2) → MoO2Cl + NH2⁻", "eV": {"ωB97M-V": 3.18, "PBE0-D3(BJ)": 3.35, "r²SCAN-D4": 3.39, "B2GP-PLYP-D3(BJ)": 3.38, "CCSD(T)": 3.2}, "agreement": "They agree on its sign, and span 0.21 eV (7% of ωB97M-V's).", "of_which_eV": {"zero-point": -0.22, "spin–orbit": 0.0}, "dissociation_energy_of_MoO2Cl(NH2)⁻_into_these_in_ωB97M-V_eV": 5.17}, {"ion pair": "e⁻ + MoO2Cl(NH2) → MoO2Cl⁻ + NH2⁺ + e⁻", "eV": {"ωB97M-V": 12.39, "PBE0-D3(BJ)": 12.51, "r²SCAN-D4": 12.68, "B2GP-PLYP-D3(BJ)": 12.83, "CCSD(T)": 12.65}, "agreement": "They agree on its sign, and span 0.44 eV (4% of ωB97M-V's).", "of_which_eV": {"zero-point": -0.29, "spin–orbit": 0.0}}]}], "notes": ["In ωB97M-V the lowest dissociative ionisation here is e⁻ + MoO2Cl(NH2) → MoO2(NH2)⁺ + Cl + 2 e⁻, at 12.81 eV. It's the lowest in the other methods too.", "In ωB97M-V the lowest dissociative attachment here is e⁻ + MoO2Cl(NH2) → MoO2(NH2) + Cl⁻, at 0.61 eV. It's the lowest in the other methods too."]}, "structures": [{"species": "MoO2Cl(NH2)", "spin": "singlet", "in_ωB97X-D3(BJ)": {"parts": [{"part": "Mo", "count": 1, "Hirshfeld_charge_e": 0.91}, {"part": "O", "count": 2, "distances_Å": {"Mo–O": 1.668}, "Hirshfeld_charge_e": -0.34}, {"part": "Cl", "count": 1, "distances_Å": {"Mo–Cl": 2.268}, "Hirshfeld_charge_e": -0.2}, {"part": "NH2", "count": 1, "distances_Å": {"Mo–N": 1.913}, "Hirshfeld_charge_e": -0.04}], "angles_degrees": {"Cl–Mo–N": [110], "Cl–Mo–O": [110], "N–Mo–O": [108, 109], "O–Mo–O": [110]}, "zero_point_energy_eV": 0.925, "harmonic_wavenumbers_cm⁻¹": "166 187 238 257 344 387 442 510 671 748 1061 1094 1554 3584 3686", "atoms_Å": "Mo 0.000 0.000 0.000; O -0.398 -1.103 -1.186; O 0.271 1.503 -0.670; Cl -1.684 0.132 1.513; N 1.609 -0.584 0.855; H 2.331 0.046 1.175; H 1.919 -1.546 0.857"}}, {"species": "MoO2Cl(NH2)⁺", "spin": "doublet", "⟨S²⟩_in_ωB97M-V": 0.76, "starts_relaxed": {"by the learned potential": 26, "by DFT": 10}, "in_ωB97X-D3(BJ)": {"parts": [{"part": "Mo", "count": 1, "Hirshfeld_charge_e": 1.03, "Hirshfeld_spin": -0.02}, {"part": "O", "count": 2, "distances_Å": {"Mo–O": 1.645}, "Hirshfeld_charge_e": -0.22, "Hirshfeld_spin": 0.03}, {"part": "Cl", "count": 1, "distances_Å": {"Mo–Cl": 2.205}, "Hirshfeld_charge_e": -0.03, "Hirshfeld_spin": 0.03}, {"part": "NH2", "count": 1, "distances_Å": {"Mo–N": 2.146}, "Hirshfeld_charge_e": 0.43, "Hirshfeld_spin": 0.93}], "angles_degrees": {"Cl–Mo–N": [112], "Cl–Mo–O": [113], "N–Mo–O": [105], "O–Mo–O": [107]}, "zero_point_energy_eV": 0.876, "harmonic_wavenumbers_cm⁻¹": "19 96 149 203 206 362 486 506 656 721 1090 1132 1546 3434 3525", "atoms_Å": "Mo 0.000 0.000 0.000; O -0.058 -1.410 -0.846; O 0.280 1.210 -1.081; Cl -1.780 0.341 1.256; N 1.788 -0.123 1.181; H 2.363 0.681 1.454; H 2.195 -0.997 1.530"}}, {"species": "MoO2Cl(NH2)⁻", "spin": "doublet", "⟨S²⟩_in_ωB97M-V": 0.75, "starts_relaxed": {"by the learned potential": 26, "by DFT": 9}, "in_ωB97X-D3(BJ)": {"parts": [{"part": "Mo", "count": 1, "Hirshfeld_charge_e": 0.66, "Hirshfeld_spin": 0.81}, {"part": "O", "count": 2, "distances_Å": {"Mo–O": 1.711}, "Hirshfeld_charge_e": -0.49, "Hirshfeld_spin": 0.04}, {"part": "Cl", "count": 1, "distances_Å": {"Mo–Cl": 2.385}, "Hirshfeld_charge_e": -0.39, "Hirshfeld_spin": 0.07}, {"part": "NH2", "count": 1, "distances_Å": {"Mo–N": 1.989}, "Hirshfeld_charge_e": -0.29, "Hirshfeld_spin": 0.06}], "angles_degrees": {"Cl–Mo–N": [89], "Cl–Mo–O": [113, 114], "N–Mo–O": [111], "O–Mo–O": [116]}, "zero_point_energy_eV": 0.859, "harmonic_wavenumbers_cm⁻¹": "94i 146 158 211 238 307 329 376 636 696 948 998 1552 3583 3684", "atoms_Å": "Mo 0.000 0.000 0.000; O -0.648 -1.271 -0.946; O 0.385 1.432 -0.854; Cl -1.197 0.404 2.023; N 1.553 -0.638 1.067; H 1.563 -0.593 2.075; H 2.452 -0.894 0.693"}}], "notes_on_the_results": {"doubts": ["ωB97M-V is 0.47 eV from CCSD(T) for e⁻ + MoO2Cl(NH2) → MoOCl(NH2) + O⁻ (and over 0.35 eV for 2 more thresholds), so the main value is unsure.", "CCSD(T) is unsure, since its triples move it by 0.86 eV for e⁻ + MoO2Cl(NH2) → MoOCl(NH2) + O⁺ + 2 e⁻ (and over 0.6 eV for 3 more thresholds).", "MoO2Cl(NH2)⁻ keeps 1 imaginary mode, of up to 94i cm⁻¹, which pushing the atoms that way didn't remove.", "The singlet of MoOCl(NH2) lies too close to its triplet to be sure of its spin.", "The singlet of MoO2Cl⁻ lies too close to its triplet to be sure of its spin."]}, "run_times": ["ωB97X-D3(BJ) relaxations of a neutral species, with its vibrations, and its single points in four functionals and with spin–orbit coupling, and its ions at that structure, its Hartree–Fock orbitals and its dipole in small fields, in PySCF, 7 runs (1 to 7 atoms): 20 to 1,037 s each on 4 vCPUs (AMD EPYC, Intel Xeon).", "CCSD(T) in a quadruple-zeta basis, in PySCF, 24 runs (4 to 7 atoms): 62 to 1,448 s each on 16 vCPUs (AMD EPYC, Intel Xeon).", "search over the ions' shapes, conformers and spins, with the learned potential OrbMol-v2, 5 runs (3 to 7 atoms): 16 to 35 s each on 4 vCPUs (AMD EPYC, Intel Xeon).", "ωB97X-D3(BJ) relaxations of a cation, with its vibrations, and its single points in four functionals and with spin–orbit coupling, in PySCF, 7 runs (1 to 7 atoms): 7 to 861 s each on 4 vCPUs (AMD EPYC, Intel Xeon).", "ωB97X-D3(BJ) relaxations of an anion, with its vibrations, and its single points in four functionals and with spin–orbit coupling, in PySCF, 7 runs (1 to 7 atoms): 10 to 1,517 s each on 4 vCPUs (AMD EPYC, Intel Xeon).", "search over shapes, conformers and spins, with the learned potential OrbMol-v2 (6 atoms): 27 s on 4 vCPUs (AMD EPYC).", "CCSD(T) in a quadruple-zeta basis, in PySCF, 9 runs (1 to 3 atoms): 5 to 10 s each on 4 vCPUs (AMD EPYC)."]}